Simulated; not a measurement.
{"material": "amorphous Al₀.₆Y₀.₄O₁.₅ on GaN", "family": "amorphous insulators on GaN and silicon carbide", "design": {"channel": "GaN", "host": "Al", "guest": "Y", "share": 0.4, "nitrogen": 0}, "what": "one cell of amorphous Al₀.₆Y₀.₄O₁.₅", "formula": "Al26Y18O66", "method": "Quenched from the melt with the learned potential PET-MAD, which also gave the vibrations, and relaxed with its cell in r²SCAN (our DFT code). The gap with vibrations is from one snapshot, so its difference from the gap at rest is noisy. A gap is at Γ. It passes over one filled level for every 20 anions, and up to as many empty ones that are spread over fewer than ten atoms. The optical permittivity is from r²SCAN in VASP.", "check_against_measurements": {"summary": "Barriers for holes were compared with 18 photoemission values from three groups, mostly of simple oxides on GaN. A change of insulator within one group's values was 0.63 eV off, against 1.03 eV for predicting no change, but among the metal oxides alone it was hardly better than predicting no change. Barriers for electrons failed the same check (1.6 eV off, no better than no change), and oxynitrides, the interface's own dipole and the other properties are unchecked.", "properties": {"barrier for holes": {"bar": "missed, with an error in a change of 0.63 eV, where 0.5 was allowed and predicting no change gives 1.03", "least_change_taken_as_resolved": "0.65 eV"}}, "failed": {"barrier for electrons": "an error in a change of 1.63 eV, against a bar of 0.50 and 1.60 for predicting no change"}}, "known_limit": "Against 12 measured cases on GaN and SiC, ten of this method's conduction edges were within about 0.8 eV, as often high as low. MgO's was about 3 eV too low, and that of an oxide of Al and Ti 1.5 eV too high. So a change in the barrier for electrons between insulators was no better than predicting none.", "caveats": ["By our own rule, a cell is partly crystallised if its cations' strongest Bragg peak is over half a perfect crystal's. Glassy ones have 0.15 to 0.4 of it, and some lie between.", "The hybrid's gaps of these glasses can miss those of real films by about 2 eV either way. Silica's is 9.9 eV against a measured 8.9 (Afanas'ev and Stesmans, 2000), and MgO's barriers on GaN are 2.3 eV for holes and 0.1 for electrons, against a measured 1.2 and 2.8 (Supardan and colleagues, 2019)."], "quench_ps": 13.8, "partly_crystallised": false, "density_g_cm3": 3.993, "optical_permittivity_zz": 3.19, "gap_ev": {"r2scan": 4.447, "hse06": 5.47, "dielectric_dependent_pbe0": 6.819, "dielectric_dependent_pbe0_with_vibrations": 6.478}, "cations": {"Al": {"anions_around": 4.423, "median_bond_angstrom": 1.799}, "Y": {"anions_around": 6.722, "median_bond_angstrom": 2.325}}, "largest_force_left_ev_angstrom": 0.044, "structure_from_learned_potential": {"lattice_angstrom": [[11.178, 0.0, 0.0], [0.0, 11.178, 0.0], [0.0, 0.0, 11.178]], "sites_fractional": [["Al", 0.2094, 0.2607, 0.3932], ["O", 0.6724, 0.7328, 0.7084], ["O", 0.3489, 0.5804, 0.8854], ["Al", 0.8974, 0.9058, 0.6688], ["O", 0.9551, 0.2384, 0.2131], ["O", 0.0316, 0.2466, 0.8112], ["O", 0.9619, 0.0184, 0.3816], ["Y", 0.5351, 0.5885, 0.5893], ["O", 0.1576, 0.4438, 0.1246], ["O", 0.588, 0.0548, 0.1383], ["O", 0.2064, 0.8875, 0.4048], ["O", 0.5496, 0.173, 0.7937], ["O", 0.9477, 0.579, 0.4186], ["O", 0.4304, 0.2479, 0.1235], ["Y", 0.5012, 0.9131, 0.0116], ["Al", 0.92, 0.1663, 0.3506], ["Y", 0.9277, 0.5845, 0.9475], ["O", 0.5102, 0.9502, 0.6433], ["Al", 0.698, 0.1344, 0.8516], ["Al", 0.4061, 0.7259, 0.8336], ["O", 0.3268, 0.3538, 0.4401], ["Al", 0.4662, 0.1234, 0.2093], ["Al", 0.0085, 0.0959, 0.8404], ["O", 0.728, 0.2946, 0.7722], ["Y", 0.8348, 0.608, 0.2636], ["O", 0.8638, 0.3996, 0.9412], ["O", 0.1094, 0.4636, 0.8597], ["O", 0.0479, 0.4835, 0.6138], ["O", 0.0987, 0.3901, 0.3662], ["Al", 0.9839, 0.4309, 0.4758], ["Y", 0.308, 0.5445, 0.3571], ["O", 0.2194, 0.2695, 0.0011], ["O", 0.9593, 0.5535, 0.1392], ["O", 0.2429, 0.9458, 0.6475], ["Al", 0.3925, 0.4352, 0.8015], ["Al", 0.4792, 0.2892, 0.4557], ["O", 0.4835, 0.7693, 0.1406], ["Y", 0.3707, 0.0786, 0.7488], ["O", 0.3797, 0.4811, 0.1812], ["O", 0.3341, 0.8544, 0.8889], ["O", 0.9317, 0.8329, 0.8056], ["Y", 0.5627, 0.7774, 0.3132], ["Al", 0.713, 0.3798, 0.9131], ["O", 0.3469, 0.0146, 0.1858], ["O", 0.176, 0.6562, 0.2616], ["Al", 0.851, 0.9272, 0.2981], ["Al", 0.1623, 0.3122, 0.8632], ["Al", 0.4867, 0.2305, 0.972], ["Y", 0.9134, 0.3843, 0.7407], ["O", 0.8353, 0.9952, 0.1553], ["Al", 0.0762, 0.3405, 0.2129], ["O", 0.7503, 0.409, 0.3297], ["O", 0.848, 0.0977, 0.8886], ["Y", 0.1387, 0.8766, 0.8095], ["Al", 0.77, 0.3124, 0.4579], ["Al", 0.6927, 0.6599, 0.8586], ["O", 0.9296, 0.2699, 0.4679], ["Al", 0.2895, 0.3229, 0.6089], ["O", 0.1924, 0.0778, 0.8372], ["O", 0.6302, 0.5937, 0.2248], ["O", 0.2073, 0.657, 0.5065], ["O", 0.0438, 0.988, 0.9648], ["O", 0.4102, 0.0886, 0.9493], ["O", 0.761, 0.1654, 0.3526], ["O", 0.5454, 0.7291, 0.9071], ["O", 0.2929, 0.3012, 0.7723], ["O", 0.4307, 0.2365, 0.6021], ["O", 0.003, 0.022, 0.6952], ["O", 0.6548, 0.2425, 0.9859], ["O", 0.5025, 0.1708, 0.3549], ["O", 0.655, 0.9654, 0.8696], ["O", 0.1658, 0.2391, 0.5558], ["Y", 0.8545, 0.9099, 0.9717], ["O", 0.45, 0.9273, 0.3967], ["Y", 0.5043, 0.5809, 0.064], ["Y", 0.7538, 0.1665, 0.1509], ["Y", 0.8376, 0.6381, 0.5875], ["O", 0.1178, 0.668, 0.9985], ["O", 0.7075, 0.9067, 0.3635], ["Y", 0.3492, 0.8204, 0.5409], ["Y", 0.2235, 0.0824, 0.0319], ["O", 0.648, 0.5205, 0.9345], ["O", 0.8244, 0.4318, 0.5609], ["O", 0.2519, 0.1087, 0.4003], ["O", 0.7873, 0.7209, 0.9755], ["O", 0.2119, 0.2542, 0.2288], ["O", 0.3049, 0.4811, 0.6523], ["O", 0.442, 0.6726, 0.4287], ["Al", 0.5835, 0.2861, 0.6846], ["Al", 0.3112, 0.9813, 0.3354], ["O", 0.6421, 0.2515, 0.5376], ["O", 0.8271, 0.5721, 0.7751], ["Y", 0.0663, 0.7504, 0.3982], ["O", 0.949, 0.8042, 0.5588], ["Al", 0.176, 0.5751, 0.6343], ["O", 0.753, 0.9636, 0.6369], ["Al", 0.6329, 0.5069, 0.3557], ["Al", 0.1128, 0.5929, 0.1382], ["Y", 0.618, 0.0398, 0.4728], ["Al", 0.1905, 0.594, 0.8832], ["O", 0.1641, 0.6791, 0.754], ["O", 0.6856, 0.6285, 0.4516], ["O", 0.5284, 0.4332, 0.7137], ["O", 0.5255, 0.4413, 0.4418], ["Al", 0.3004, 0.3504, 0.1219], ["O", 0.4453, 0.3785, 0.9393], ["O", 0.4189, 0.7078, 0.6821], ["Y", 0.1173, 0.0432, 0.5303], ["Al", 0.6374, 0.8936, 0.7204], ["O", 0.9107, 0.7849, 0.2745]]}, "structure_after_r2scan": {"lattice_angstrom": [[11.194, -0.059, -0.105], [-0.059, 11.056, -0.223], [-0.105, -0.223, 11.288]], "sites_fractional": [["Al", 0.2084, 0.2583, 0.3924], ["O", 0.6709, 0.7313, 0.7084], ["O", 0.3493, 0.5807, 0.8863], ["Al", 0.8961, 0.9086, 0.6667], ["O", 0.9504, 0.237, 0.2175], ["O", 0.0322, 0.2481, 0.8084], ["O", 0.9606, 0.018, 0.3814], ["Y", 0.5364, 0.5896, 0.5913], ["O", 0.1504, 0.44, 0.1316], ["O", 0.5855, 0.0591, 0.1368], ["O", 0.2075, 0.8842, 0.404], ["O", 0.5534, 0.1701, 0.7861], ["O", 0.9463, 0.5745, 0.4197], ["O", 0.4301, 0.2513, 0.1267], ["Y", 0.5031, 0.9124, 0.0096], ["Al", 0.9182, 0.165, 0.3519], ["Y", 0.9258, 0.5907, 0.9506], ["O", 0.5094, 0.9461, 0.6391], ["Al", 0.6988, 0.135, 0.8489], ["Al", 0.4036, 0.7252, 0.8316], ["O", 0.3272, 0.3524, 0.4415], ["Al", 0.4637, 0.1248, 0.2088], ["Al", 0.0085, 0.0987, 0.8388], ["O", 0.7296, 0.295, 0.773], ["Y", 0.8317, 0.602, 0.2667], ["O", 0.8695, 0.4026, 0.9396], ["O", 0.1134, 0.4621, 0.8589], ["O", 0.0471, 0.4869, 0.6157], ["O", 0.0994, 0.387, 0.3698], ["Al", 0.9845, 0.4299, 0.4778], ["Y", 0.3046, 0.5429, 0.3581], ["O", 0.2251, 0.2721, 0.9982], ["O", 0.9555, 0.5599, 0.1392], ["O", 0.2428, 0.9468, 0.6458], ["Al", 0.3961, 0.4355, 0.803], ["Al", 0.4784, 0.2879, 0.4581], ["O", 0.4881, 0.769, 0.1362], ["Y", 0.3722, 0.0809, 0.7493], ["O", 0.3758, 0.4851, 0.18], ["O", 0.3332, 0.8556, 0.8897], ["O", 0.9303, 0.8343, 0.7992], ["Y", 0.5603, 0.7741, 0.3115], ["Al", 0.7182, 0.381, 0.9144], ["O", 0.3457, 0.0128, 0.1842], ["O", 0.1753, 0.6552, 0.266], ["Al", 0.8485, 0.9247, 0.2958], ["Al", 0.1665, 0.3102, 0.8609], ["Al", 0.4895, 0.2352, 0.9786], ["Y", 0.915, 0.3861, 0.7406], ["O", 0.8338, 0.9943, 0.1562], ["Al", 0.0741, 0.3364, 0.2168], ["O", 0.7454, 0.4037, 0.3296], ["O", 0.8496, 0.0996, 0.8835], ["Y", 0.1385, 0.8799, 0.8012], ["Al", 0.7668, 0.312, 0.4582], ["Al", 0.6926, 0.6609, 0.858], ["O", 0.9285, 0.2716, 0.4694], ["Al", 0.291, 0.3218, 0.609], ["O", 0.1941, 0.0818, 0.8364], ["O", 0.6265, 0.5879, 0.2269], ["O", 0.2077, 0.6552, 0.5097], ["O", 0.0464, 0.9932, 0.9606], ["O", 0.4157, 0.0916, 0.9476], ["O", 0.7593, 0.1629, 0.3544], ["O", 0.5449, 0.7276, 0.9033], ["O", 0.2968, 0.2995, 0.7713], ["O", 0.431, 0.2362, 0.6006], ["O", 0.0047, 0.0236, 0.6926], ["O", 0.6578, 0.2442, 0.9858], ["O", 0.5003, 0.1688, 0.355], ["O", 0.6551, 0.9666, 0.8672], ["O", 0.1658, 0.2386, 0.5536], ["Y", 0.8574, 0.9163, 0.9677], ["O", 0.449, 0.9265, 0.3942], ["Y", 0.504, 0.5779, 0.0607], ["Y", 0.7502, 0.1677, 0.1558], ["Y", 0.8391, 0.6383, 0.5918], ["O", 0.1193, 0.6659, 0.0046], ["O", 0.7054, 0.9065, 0.3593], ["Y", 0.3519, 0.8215, 0.5393], ["Y", 0.2277, 0.0824, 0.0286], ["O", 0.6555, 0.5234, 0.9395], ["O", 0.8215, 0.4335, 0.5625], ["O", 0.2461, 0.1056, 0.3946], ["O", 0.7882, 0.7305, 0.9726], ["O", 0.2105, 0.2516, 0.2272], ["O", 0.3051, 0.4799, 0.6557], ["O", 0.4429, 0.671, 0.4288], ["Al", 0.5853, 0.2859, 0.685], ["Al", 0.3102, 0.9776, 0.332], ["O", 0.642, 0.2501, 0.5385], ["O", 0.8254, 0.573, 0.7767], ["Y", 0.0644, 0.7466, 0.4013], ["O", 0.9503, 0.8059, 0.5576], ["Al", 0.1795, 0.5758, 0.6362], ["O", 0.7508, 0.9632, 0.6362], ["Al", 0.6303, 0.5051, 0.3572], ["Al", 0.1104, 0.5918, 0.1405], ["Y", 0.6167, 0.0388, 0.4733], ["Al", 0.1909, 0.5957, 0.8864], ["O", 0.1665, 0.6793, 0.7597], ["O", 0.686, 0.6286, 0.4547], ["O", 0.5301, 0.4357, 0.7156], ["O", 0.5276, 0.439, 0.4441], ["Al", 0.2958, 0.351, 0.126], ["O", 0.4532, 0.3818, 0.9394], ["O", 0.4154, 0.7077, 0.6812], ["Y", 0.1171, 0.0413, 0.5279], ["Al", 0.6365, 0.8936, 0.7179], ["O", 0.9086, 0.7813, 0.2789]]}, "run_times": ["r²SCAN and HSE06 on the channel's crystal in our DFT code (4 atoms): 11 s on 16 vCPUs (Intel Xeon).", "melt, quench and vibrations of the glass with PET-MAD, 6 runs (110 atoms): 780 to 2,327 s each on 4 vCPUs (AMD EPYC, Intel Xeon).", "r²SCAN relaxation of the glass in our DFT code, 6 runs (110 atoms): 88 to 298 s each on 16 vCPUs (AMD EPYC, Intel Xeon).", "levels of the glass in our DFT code, once with HSE06 and twice with dielectric-dependent PBE0, 6 runs (110 atoms): 151 to 569 s each on 16 vCPUs (AMD EPYC).", "melt and quench of the insulator on the channel with PET-MAD, 10 runs (297 atoms): 624 to 1,749 s each on 16 vCPUs (AMD EPYC, Intel Xeon).", "r²SCAN relaxation of the stack in our DFT code, 10 runs (387 atoms): 371 to 1,001 s each on 16 vCPUs (AMD EPYC, Intel Xeon)."]}